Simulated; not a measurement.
{"formula": "Ge3N4", "space_group": "P6_3/m", "property": "formation and cohesive energy", "units": {"formation energy": "eV per atom", "cohesive energy": "eV per atom"}, "notes": ["These energies are for 0 K, without zero-point motion, and without spin–orbit coupling unless their method names it.", "The starting structure is a calculated one from the Materials Project, with 14 atoms in the primitive cell.", "A method without structure_from relaxed the crystal itself. Its time sums all of its runs on this crystal, with any search of magnetic orders. A method with structure_from starts from that ground state, whose runs its time leaves out, and so does one with relaxed_again_from, which then relaxes the crystal by its own method. Runs on elements and free atoms, which many crystals share, are mostly left out too. Machines differ, so like runs' times can differ severalfold. K-points are counted before symmetry."], "calculated": {"learned potentials": [{"method": "MACE-MPA-0 (a learned potential that was trained on PBE), at its own relaxed structure and not DFT's", "program": "UPET 0.3.1; MACE 0.3.16; ASE 3.30", "values": {"formation energy": -0.047}, "vCPU_hours": 0.19, "longest_run": "The learned potentials MACE-MPA-0, PET-MAD, PET-OMat and PET-OMATPES, relaxation in each (28 atoms): 43 s on 4 vCPUs (AMD EPYC)", "time_is_shared_with": ["PET-MAD", "PET-OMATPES", "PET-OMat"]}, {"method": "PET-MAD (a learned potential that was trained on r²SCAN), at its own relaxed structure and not DFT's", "program": "UPET 0.3.1; MACE 0.3.16; ASE 3.30", "values": {"formation energy": -0.156}, "vCPU_hours": 0.19, "longest_run": "The learned potentials MACE-MPA-0, PET-MAD, PET-OMat and PET-OMATPES, relaxation in each (28 atoms): 43 s on 4 vCPUs (AMD EPYC)", "time_is_shared_with": ["PET-OMATPES", "PET-OMat", "MACE-MPA-0"]}, {"method": "PET-OMat (a learned potential that was trained on PBE), at its own relaxed structure and not DFT's", "program": "UPET 0.3.1; MACE 0.3.16; ASE 3.30", "values": {"formation energy": -0.037}, "vCPU_hours": 0.19, "longest_run": "The learned potentials MACE-MPA-0, PET-MAD, PET-OMat and PET-OMATPES, relaxation in each (28 atoms): 43 s on 4 vCPUs (AMD EPYC)", "time_is_shared_with": ["PET-MAD", "PET-OMATPES", "MACE-MPA-0"]}, {"method": "PET-OMATPES (a learned potential that was trained on r²SCAN), at its own relaxed structure and not DFT's", "program": "UPET 0.3.1; MACE 0.3.16; ASE 3.30", "values": {"formation energy": -0.152}, "vCPU_hours": 0.19, "longest_run": "The learned potentials MACE-MPA-0, PET-MAD, PET-OMat and PET-OMATPES, relaxation in each (28 atoms): 43 s on 4 vCPUs (AMD EPYC)", "time_is_shared_with": ["PET-MAD", "PET-OMat", "MACE-MPA-0"]}], "the local density approximation": [{"method": "LDA", "program": "our DFT code", "notes": ["Its PAW files were made for PBE, and in tests two programs' LDA formation energies typically differed by 0.01 eV per atom, and by 0.02 in oxides."], "values": {"formation energy": -0.34}, "vCPU_hours": 0.029, "longest_run": "Our DFT code, LDA single point with band energies (14 atoms, 72 k-points, bands at 64 k-points): 7 s on 4 vCPUs (AMD EPYC)"}], "GGAs": [{"method": "AM05", "program": "VASP 6.6.1", "notes": ["H₂ and N₂ may have been run in smaller boxes in this functional, which moves their energies by about 4 and 3 meV per atom."], "values": {"formation energy": -0.108}}, {"method": "BLYP", "program": "our DFT code", "values": {"formation energy": 0.147}, "vCPU_hours": 0.048, "longest_run": "Our DFT code, BLYP relaxation (14 atoms, 72 k-points, 6 steps): 16 s on 4 vCPUs (AMD EPYC)"}, {"method": "PBE", "program": "VASP 6.6.1", "values": {"formation energy": -0.002}}, {"method": "PBE", "program": "our DFT code", "values": {"formation energy": 0.0}, "vCPU_hours": 0.039, "longest_run": "Our DFT code, PBE relaxation (14 atoms, 72 k-points, 6 steps): 12 s on 4 vCPUs (AMD EPYC)"}, {"method": "PBEsol", "program": "our DFT code", "values": {"formation energy": -0.156}, "vCPU_hours": 0.044, "longest_run": "Our DFT code, PBEsol relaxation (14 atoms, 72 k-points, 5 steps): 16 s on 4 vCPUs (AMD EPYC)"}, {"method": "PBEsol", "program": "VASP 6.6.1", "values": {"formation energy": -0.173}}, {"method": "revPBE", "program": "our DFT code", "values": {"formation energy": 0.134}, "vCPU_hours": 0.049, "longest_run": "Our DFT code, revPBE relaxation (14 atoms, 72 k-points, 7 steps): 17 s on 4 vCPUs (AMD EPYC)"}, {"method": "RPBE", "program": "our DFT code", "values": {"formation energy": 0.15}, "vCPU_hours": 0.033, "longest_run": "Our DFT code, RPBE relaxation (14 atoms, 72 k-points, 7 steps): 7 s on 4 vCPUs (AMD EPYC)"}], "GGAs with dispersion forces": [{"method": "BEEF-vdW", "program": "VASP 6.6.1", "values": {"formation energy": 0.051}}, {"method": "optB86b-vdW", "program": "VASP 6.6.1", "values": {"formation energy": -0.151}}, {"method": "optB88-vdW", "program": "VASP 6.6.1", "values": {"formation energy": -0.112}}, {"method": "PBE+D3", "program": "our DFT code", "values": {"formation energy": -0.097}, "vCPU_hours": 0.051, "longest_run": "Our DFT code, PBE+D3 relaxation (14 atoms, 72 k-points, 6 steps): 17 s on 4 vCPUs (AMD EPYC)"}, {"method": "rev-vdW-DF2", "program": "VASP 6.6.1", "values": {"formation energy": -0.115}}, {"method": "revPBE+D3", "program": "our DFT code", "values": {"formation energy": -0.058}, "vCPU_hours": 0.051, "longest_run": "Our DFT code, revPBE+D3 relaxation (14 atoms, 72 k-points, 6 steps): 17 s on 4 vCPUs (AMD EPYC)"}, {"method": "rVV10", "program": "VASP 6.6.1", "values": {"formation energy": -0.008}}, {"method": "vdW-DF-cx", "program": "VASP 6.6.1", "values": {"formation energy": -0.166}}, {"method": "vdW-DF2", "program": "VASP 6.6.1", "values": {"formation energy": 0.163}}, {"method": "vdW-DF3-opt2", "program": "VASP 6.6.1", "values": {"formation energy": -0.147}}, {"method": "BEEF-vdW, with its ensemble's spread", "program": "VASP 6.6.1", "relaxed_again_from": "r²SCAN", "uncertainty_of_the_calculation": {"formation energy": 0.11}, "values": {"formation energy": 0.051}}], "meta-GGAs": [{"method": "LAK", "program": "VASP 6.6.1", "values": {"formation energy": -0.132}}, {"method": "MS2", "program": "VASP 6.6.1", "values": {"formation energy": -0.137}}, {"method": "OFR2", "program": "VASP 6.6.1", "notes": ["In our tests this functional took one or more elements, which it isn't run on, to energies that seem too low by over 0.1 eV per atom. A compound could do the same."], "values": {"formation energy": -0.143}}, {"method": "revTPSS", "program": "VASP 6.6.1", "notes": ["In our tests this functional took one or more elements, which it isn't run on, to energies that seem too low by over 0.1 eV per atom. A compound could do the same."], "values": {"formation energy": -0.045}}, {"method": "r²SCAN", "program": "our DFT code", "values": {"formation energy": -0.164, "cohesive energy": 4.56}, "vCPU_hours": 0.052, "longest_run": "Our DFT code, r²SCAN single point with band energies (14 atoms, 72 k-points, bands at 67 k-points): 12 s on 4 vCPUs (AMD EPYC)"}, {"method": "r²SCAN", "program": "VASP 6.6.1", "values": {"formation energy": -0.138, "cohesive energy": 4.52}}, {"method": "r²SCAN", "program": "ABINIT 10.8.3", "notes": ["With this program's PAW files, the formation energies of some oxides, nitrides and fluorides lay 0.04 to 0.07 eV per atom from another program's in tests."], "values": {"formation energy": -0.111}}, {"method": "r²SCAN+D3", "program": "our DFT code", "values": {"formation energy": -0.211}, "vCPU_hours": 0.052, "longest_run": "Our DFT code, r²SCAN+D3 relaxation (14 atoms, 72 k-points, 5 steps): 16 s on 4 vCPUs (AMD EPYC)"}, {"method": "r²SCAN+D4", "program": "our DFT code", "values": {"formation energy": -0.226}, "vCPU_hours": 0.038, "longest_run": "Our DFT code, r²SCAN+D4 single point with band energies (14 atoms, 72 k-points, bands at 68 k-points): 9 s on 4 vCPUs (AMD EPYC)"}, {"method": "r²SCAN+rVV10", "program": "our DFT code", "values": {"formation energy": -0.226, "cohesive energy": 4.71}, "vCPU_hours": 0.077, "longest_run": "Our DFT code, r²SCAN+rVV10 relaxation (14 atoms, 72 k-points, 5 steps): 17 s on 4 vCPUs (AMD EPYC)"}, {"method": "r²SCAN-L", "program": "VASP 6.6.1", "notes": ["In our tests this functional took one or more elements, which it isn't run on, to energies that seem too low by over 0.1 eV per atom. A compound could do the same."], "values": {"formation energy": -0.078}}, {"method": "SCAN", "program": "VASP 6.6.1", "values": {"formation energy": -0.12}}], "hybrid functionals": [{"method": "B3LYP", "program": "our DFT code", "values": {"formation energy": 0.029}, "vCPU_hours": 0.41, "longest_run": "Our DFT code, B3LYP relaxation (14 atoms, 54 k-points, 5 steps): 60 s on 16 vCPUs (Intel Xeon)"}, {"method": "HSE06", "program": "our DFT code", "values": {"formation energy": -0.093}, "vCPU_hours": 0.49, "longest_run": "Our DFT code, HSE06 relaxation (14 atoms, 54 k-points, 4 steps): 75 s on 16 vCPUs (AMD EPYC)"}, {"method": "HSE06", "program": "VASP 6.6.1", "values": {"formation energy": -0.099}}, {"method": "HSE06+D3", "program": "our DFT code", "values": {"formation energy": -0.184}, "vCPU_hours": 0.31, "longest_run": "Our DFT code, HSE06+D3 relaxation (14 atoms, 54 k-points, 4 steps): 24 s on 16 vCPUs (AMD EPYC)"}, {"method": "HSEsol", "program": "our DFT code", "values": {"formation energy": -0.203}, "vCPU_hours": 0.93, "longest_run": "Our DFT code, HSEsol relaxation (14 atoms, 54 k-points, 5 steps): 2.8 min on 16 vCPUs (Intel Xeon)"}, {"method": "PBE0", "program": "our DFT code", "values": {"formation energy": -0.097}, "vCPU_hours": 0.41, "longest_run": "Our DFT code, PBE0 relaxation (14 atoms, 54 k-points, 4 steps): 56 s on 16 vCPUs (Intel Xeon)"}, {"method": "r²SCAN0", "program": "our DFT code", "values": {"formation energy": -0.199}, "vCPU_hours": 0.5, "longest_run": "Our DFT code, r²SCAN0 relaxation (14 atoms, 54 k-points, 5 steps): 81 s on 16 vCPUs (Intel Xeon)"}, {"method": "r²SCANh", "program": "our DFT code", "values": {"formation energy": -0.178}, "vCPU_hours": 0.14, "H100_GPU_hours": 0.0013, "longest_run": "Our DFT code, r²SCANh single point (14 atoms, 72 k-points): 18 s on 16 vCPUs (AMD EPYC)"}], "the RPA": [{"method": "RPA", "program": "VASP 6.6.1", "structure_from": "r²SCAN", "uncertainty_of_the_calculation": {"formation energy": 0.03, "cohesive energy": 0.06}, "notes": ["The RPA's orbitals, r²SCAN's and not PBEsol's, were chosen here partly because they matched measured energies and volumes slightly better, in tests that may have included this crystal."], "values": {"formation energy": -0.13, "cohesive energy": 4.52}}], "quantum Monte Carlo and coupled clusters": [{"method": "AFQMC", "program": "Our DFT code; VASP 6.6.1", "structure_from": "r²SCAN", "uncertainty_of_the_calculation": {"cohesive energy": 0.07}, "notes": ["Our DFT code calculated the energy by auxiliary-field quantum Monte Carlo (AFQMC) for the structure that r²SCAN relaxed, in a supercell of 28 atoms at one k-point, with a basis made from PBEsol's orbitals. VASP carried it to the infinite crystal by the random-phase approximation (RPA) on Hartree–Fock orbitals."], "values": {"cohesive energy": 4.67}}, {"method": "diffusion Monte Carlo", "program": "QMCPACK 4.4.0; Quantum ESPRESSO 7.5", "structure_from": "r²SCAN", "uncertainty_of_the_calculation": {"cohesive energy": 0.07}, "notes": ["In our tests, compounds of Ga, Ge, In, Sn, Pb and Bi, whose pseudopotentials have the outer d shell in the core, were bound from 0.5 eV too strongly to 1.2 too weakly for each such atom, so the cohesive energy of Ge₃N₄ may be off by up to 0.51 eV per atom, beyond its error.", "Spin–orbit coupling, which is left out, lowers the free atoms by about 0.05 eV per atom, by measured or calculated levels, so the cohesive energy of Ge₃N₄ is too high by up to about that much, here and in a functional alike."], "values": {"cohesive energy": 4.7}}]}}